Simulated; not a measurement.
{"formula": "Ca2Zr7O16", "space_group": "R-3", "property": "shifts of the vibrations at Γ with pressure", "method": {"name": "harmonic modes at Γ, from force constants by perturbation theory in r²SCAN, in cells with 2% less and more volume, with the shape and atoms relaxed", "program": "The DFT code, with our own scripts for the modes and their slopes", "known_error": "In our tests on 14 insulators without moments, half of 62 measured slopes, all under 10 cm⁻¹ per GPa, were met within 0.4, and nine in ten within 1.1."}, "notes": ["A Grüneisen parameter is −d ln ν/d ln V, and a slope is that times the frequency over the bulk modulus, both at zero pressure and 0 K.", "In our tests, two codes' Grüneisen parameters differed by up to 0.15 for lines above 170 cm⁻¹, and mostly by up to 0.4 for those from 90 to 150, and none under 90 was compared. For a line near 90 cm⁻¹ that pressure softens fast, they were −5.9 and −4.4.", "Polar modes are taken at their transverse frequencies.", "The remaining notes are on the crystal's structure and ground state.", "The gap in r²SCAN is typically 20 to 30% too narrow, by our tests."], "values": {"highest_mode_slope_cm-1_per_GPa": 4.7, "highest_mode_gruneisen_parameter": 1.1, "least_gruneisen_parameter_of_modes_from_50_cm-1": 0.89, "modes": [{"frequency_cm-1": 116, "symmetry": "Eu", "allowed_in": "infrared", "gruneisen_parameter": 1.2, "slope_cm-1_per_GPa": 0.7, "kinetic_energy_and_motion": "Zr 41%, Ca 38%, O 21%"}, {"frequency_cm-1": 128, "symmetry": "Eg", "allowed_in": "Raman", "gruneisen_parameter": 1.2, "slope_cm-1_per_GPa": 0.9, "kinetic_energy_and_motion": "Zr 89%"}, {"frequency_cm-1": 142, "symmetry": "Au", "allowed_in": "infrared", "gruneisen_parameter": 2.9, "slope_cm-1_per_GPa": 2.2, "kinetic_energy_and_motion": "Zr 74%"}, {"frequency_cm-1": 145, "symmetry": "Ag", "allowed_in": "Raman", "gruneisen_parameter": 3.2, "slope_cm-1_per_GPa": 2.5, "kinetic_energy_and_motion": "O 52%, Ca 36%"}, {"frequency_cm-1": 149, "symmetry": "Eu", "allowed_in": "infrared", "gruneisen_parameter": 1.8, "slope_cm-1_per_GPa": 1.5, "kinetic_energy_and_motion": "Zr 78%"}, {"frequency_cm-1": 164, "symmetry": "Eg", "allowed_in": "Raman", "gruneisen_parameter": 1.6, "slope_cm-1_per_GPa": 1.4, "kinetic_energy_and_motion": "Zr 59%, Ca 34%"}, {"frequency_cm-1": 177, "symmetry": "Eu", "allowed_in": "infrared", "gruneisen_parameter": 2.74, "slope_cm-1_per_GPa": 2.6, "kinetic_energy_and_motion": "Ca 41%, Zr 32%, O 27%"}, {"frequency_cm-1": 192, "symmetry": "Eg", "allowed_in": "Raman", "gruneisen_parameter": 3.24, "slope_cm-1_per_GPa": 3.4, "kinetic_energy_and_motion": "Ca 50%, O 28%, Zr 22%"}, {"frequency_cm-1": 192, "symmetry": "Au", "allowed_in": "infrared", "gruneisen_parameter": 2.18, "slope_cm-1_per_GPa": 2.3, "kinetic_energy_and_motion": "O 57%, Zr 39%"}, {"frequency_cm-1": 193, "symmetry": "Ag", "allowed_in": "Raman", "gruneisen_parameter": 2.36, "slope_cm-1_per_GPa": 2.5, "kinetic_energy_and_motion": "Zr 87%"}, {"frequency_cm-1": 202, "symmetry": "Ag", "allowed_in": "Raman", "gruneisen_parameter": 2.83, "slope_cm-1_per_GPa": 3.1, "kinetic_energy_and_motion": "Ca 48%, O 47%"}, {"frequency_cm-1": 209, "symmetry": "Au", "allowed_in": "infrared", "gruneisen_parameter": 3.67, "slope_cm-1_per_GPa": 4.2, "kinetic_energy_and_motion": "Ca 46%, Zr 28%, O 26%"}, {"frequency_cm-1": 218, "symmetry": "Ag", "allowed_in": "Raman", "gruneisen_parameter": 1.65, "slope_cm-1_per_GPa": 1.9, "kinetic_energy_and_motion": "Zr 67%, O 26%"}, {"frequency_cm-1": 218, "symmetry": "Eg", "allowed_in": "Raman", "gruneisen_parameter": 2.95, "slope_cm-1_per_GPa": 3.5, "kinetic_energy_and_motion": "Zr 54%, O 44%"}, {"frequency_cm-1": 252, "symmetry": "Eu", "allowed_in": "infrared", "gruneisen_parameter": 1.25, "slope_cm-1_per_GPa": 1.7, "kinetic_energy_and_motion": "Zr 51%, O 46%"}, {"frequency_cm-1": 255, "symmetry": "Au", "allowed_in": "infrared", "gruneisen_parameter": 0.91, "slope_cm-1_per_GPa": 1.2, "kinetic_energy_and_motion": "O 82%"}, {"frequency_cm-1": 257, "symmetry": "Au", "allowed_in": "infrared", "gruneisen_parameter": 2.35, "slope_cm-1_per_GPa": 3.3, "kinetic_energy_and_motion": "Zr 42%, O 42%, Ca 16%"}, {"frequency_cm-1": 273, "symmetry": "Eu", "allowed_in": "infrared", "gruneisen_parameter": 1.72, "slope_cm-1_per_GPa": 2.5, "kinetic_energy_and_motion": "O 60%, Zr 39%"}, {"frequency_cm-1": 280, "symmetry": "Ag", "allowed_in": "Raman", "gruneisen_parameter": 1.89, "slope_cm-1_per_GPa": 2.9, "kinetic_energy_and_motion": "Zr 63%, O 33%"}, {"frequency_cm-1": 290, "symmetry": "Eg", "allowed_in": "Raman", "gruneisen_parameter": 1.25, "slope_cm-1_per_GPa": 2.0, "kinetic_energy_and_motion": "O 75%, Zr 16%"}, {"frequency_cm-1": 301, "symmetry": "Au", "allowed_in": "infrared", "gruneisen_parameter": 1.78, "slope_cm-1_per_GPa": 2.9, "kinetic_energy_and_motion": "Zr 64%, O 36%"}, {"frequency_cm-1": 305, "symmetry": "Eu", "allowed_in": "infrared", "gruneisen_parameter": 1.88, "slope_cm-1_per_GPa": 3.1, "kinetic_energy_and_motion": "O 81%, Zr 19%; stretches Zr–O"}, {"frequency_cm-1": 307, "symmetry": "Eg", "allowed_in": "Raman", "gruneisen_parameter": 1.09, "slope_cm-1_per_GPa": 1.8, "kinetic_energy_and_motion": "O 69%, Zr 29%"}, {"frequency_cm-1": 314, "symmetry": "Ag", "allowed_in": "Raman", "gruneisen_parameter": 1.23, "slope_cm-1_per_GPa": 2.1, "kinetic_energy_and_motion": "O 89%"}, {"frequency_cm-1": 346, "symmetry": "Eu", "allowed_in": "infrared", "gruneisen_parameter": 1.47, "slope_cm-1_per_GPa": 2.8, "kinetic_energy_and_motion": "O 61%, Zr 38%; stretches Zr–O"}, {"frequency_cm-1": 358, "symmetry": "Au", "allowed_in": "infrared", "gruneisen_parameter": 1.42, "slope_cm-1_per_GPa": 2.8, "kinetic_energy_and_motion": "O 65%, Zr 32%"}, {"frequency_cm-1": 381, "symmetry": "Ag", "allowed_in": "Raman", "gruneisen_parameter": 1.4, "slope_cm-1_per_GPa": 2.9, "kinetic_energy_and_motion": "O 99%"}, {"frequency_cm-1": 382, "symmetry": "Eu", "allowed_in": "infrared", "gruneisen_parameter": 1.56, "slope_cm-1_per_GPa": 3.2, "kinetic_energy_and_motion": "O 70%, Zr 29%; stretches Zr–O"}, {"frequency_cm-1": 383, "symmetry": "Au", "allowed_in": "infrared", "gruneisen_parameter": 1.36, "slope_cm-1_per_GPa": 2.8, "kinetic_energy_and_motion": "O 79%, Zr 20%; stretches Zr–O"}, {"frequency_cm-1": 384, "symmetry": "Eg", "allowed_in": "Raman", "gruneisen_parameter": 1.27, "slope_cm-1_per_GPa": 2.6, "kinetic_energy_and_motion": "O 82%, Zr 16%; stretches Zr–O"}, {"frequency_cm-1": 390, "symmetry": "Eg", "allowed_in": "Raman", "gruneisen_parameter": 1.02, "slope_cm-1_per_GPa": 2.1, "kinetic_energy_and_motion": "O 91%"}, {"frequency_cm-1": 430, "symmetry": "Ag", "allowed_in": "Raman", "gruneisen_parameter": 1.19, "slope_cm-1_per_GPa": 2.8, "kinetic_energy_and_motion": "O 70%, Zr 29%"}, {"frequency_cm-1": 440, "symmetry": "Eu", "allowed_in": "infrared", "gruneisen_parameter": 1.28, "slope_cm-1_per_GPa": 3.1, "kinetic_energy_and_motion": "O 97%; stretches Zr–O"}, {"frequency_cm-1": 460, "symmetry": "Au", "allowed_in": "infrared", "gruneisen_parameter": 1.32, "slope_cm-1_per_GPa": 3.3, "kinetic_energy_and_motion": "O 89%"}, {"frequency_cm-1": 460, "symmetry": "Ag", "allowed_in": "Raman", "gruneisen_parameter": 0.89, "slope_cm-1_per_GPa": 2.2, "kinetic_energy_and_motion": "O 99%; stretches Zr–O"}, {"frequency_cm-1": 469, "symmetry": "Eg", "allowed_in": "Raman", "gruneisen_parameter": 1.73, "slope_cm-1_per_GPa": 4.4, "kinetic_energy_and_motion": "O 96%; stretches Zr–O"}, {"frequency_cm-1": 476, "symmetry": "Au", "allowed_in": "infrared", "gruneisen_parameter": 1.07, "slope_cm-1_per_GPa": 2.8, "kinetic_energy_and_motion": "O 95%"}, {"frequency_cm-1": 515, "symmetry": "Ag", "allowed_in": "Raman", "gruneisen_parameter": 0.97, "slope_cm-1_per_GPa": 2.7, "kinetic_energy_and_motion": "O 80%, Zr 20%"}, {"frequency_cm-1": 515, "symmetry": "Au", "allowed_in": "infrared", "gruneisen_parameter": 1.23, "slope_cm-1_per_GPa": 3.4, "kinetic_energy_and_motion": "O 100%; stretches Zr–O"}, {"frequency_cm-1": 548, "symmetry": "Eu", "allowed_in": "infrared", "gruneisen_parameter": 1.6, "slope_cm-1_per_GPa": 4.8, "kinetic_energy_and_motion": "O 98%; stretches Zr–O"}, {"frequency_cm-1": 557, "symmetry": "Eg", "allowed_in": "Raman", "gruneisen_parameter": 1.71, "slope_cm-1_per_GPa": 5.2, "kinetic_energy_and_motion": "O 99%; stretches Zr–O"}, {"frequency_cm-1": 577, "symmetry": "Ag", "allowed_in": "Raman", "gruneisen_parameter": 1.34, "slope_cm-1_per_GPa": 4.2, "kinetic_energy_and_motion": "O 99%; stretches Zr–O"}, {"frequency_cm-1": 593, "symmetry": "Eu", "allowed_in": "infrared", "gruneisen_parameter": 1.35, "slope_cm-1_per_GPa": 4.3, "kinetic_energy_and_motion": "O 98%; stretches Zr–O"}, {"frequency_cm-1": 599, "symmetry": "Eg", "allowed_in": "Raman", "gruneisen_parameter": 1.33, "slope_cm-1_per_GPa": 4.3, "kinetic_energy_and_motion": "O 98%; stretches Zr–O"}, {"frequency_cm-1": 635, "symmetry": "Au", "allowed_in": "infrared", "gruneisen_parameter": 0.99, "slope_cm-1_per_GPa": 3.4, "kinetic_energy_and_motion": "O 92%; stretches Zr–O"}, {"frequency_cm-1": 713, "symmetry": "Eu", "allowed_in": "infrared", "gruneisen_parameter": 1.18, "slope_cm-1_per_GPa": 4.6, "kinetic_energy_and_motion": "O 99%; stretches Zr–O"}, {"frequency_cm-1": 724, "symmetry": "Eg", "allowed_in": "Raman", "gruneisen_parameter": 1.13, "slope_cm-1_per_GPa": 4.4, "kinetic_energy_and_motion": "O 100%; stretches Zr–O"}, {"frequency_cm-1": 785, "symmetry": "Ag", "allowed_in": "Raman", "gruneisen_parameter": 1.1, "slope_cm-1_per_GPa": 4.7, "kinetic_energy_and_motion": "O 95%; stretches Zr–O"}], "bulk_modulus_GPa": 185, "percent_change_of_axes_for_1_percent_of_volume": {"a": 0.33, "c": 0.33}}, "structure": {"cell": {"a": 6.368, "c": 26.512}, "sites": [["Ca", "6c", 0, 0, 0.3331], ["Zr", "3a", 0, 0, 0], ["Zr", "18f", 0.001, 0.3734, 0.8862], ["O", "6c", 0, 0, 0.2386], ["O", "6c", 0, 0, 0.425], ["O", "18f", 0.0086, 0.2903, 0.9599], ["O", "18f", 0.0142, 0.2906, 0.1361]], "relaxed_in": "r²SCAN", "starting_structure": "a guess, made by putting other elements into another crystal's structure, and relaxing or resizing it with learned potentials"}, "ground_state": {"method": "r²SCAN", "program": "dft", "energy_above_hull_meV_per_atom": 0, "magnetic_order": "none"}, "notes_on_the_results": {"notes": ["A separate calculation of its harmonic spectrum, by frozen waves, found no imaginary mode at its own wavevectors."]}, "run_times": {"this_property": ["r²SCAN relaxation in a fixed cell, 5 runs (25 atoms, 196 k-points): from 11 s (1 step) to 30 s (4 steps) on 16 vCPUs (AMD EPYC), summing to 1.9 min.", "r²SCAN DFPT Γ-point phonons with their ground state, 3 runs (25 atoms, 32 k-points): 38 to 55 s each on 16 vCPUs (AMD EPYC), summing to 2.2 min.", "Together these used 67 vCPU-minutes."]}}